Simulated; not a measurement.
{"material": "amorphous SiO₂/largely crystalline HfO₂ with an oxide layer of 50% Be and 50% V", "family": "dipole layers between amorphous silica and largely crystalline hafnia", "design": {"dopant": "V", "codopant": "Be", "share": 50}, "added_cations_1e14_per_cm2": {"Be": 3.63, "V": 3.63}, "method": "Learned potentials made this structure. NEP89 quenched the two films, and PET-MAD relaxed them, and then, with every mass set to 25 u, melted the middle of the stack at 5000 K, held it at 3200 K for 4.5 ps, cooled it to 1400 K in 9 ps and then to 100 K, and relaxed it. r²SCAN at 500 eV (PAW, Γ point, dipole correction) then relaxed it for up to 12 steps, towards 0.12 eV/Å. Atoms tagged 0 stayed where the potentials put them, and those tagged 2 moved as one body. The undoped stacks' and crystalline oxides' values were calculated beforehand in the DFT code, with the same PAW files. A threshold shift is the vacuum step of a blank, which is the same stack with a layer of HfO₂, less this stack's.", "check_against_measurements": "This method missed its check: for six elements, differences between mean shifts were 0.32 V off, where 0.25 was allowed and predicting no change gives 0.44. That supports a large change's direction, and not its size. The other quantities are unchecked. No measured shift was compared for Be. No measured shift was compared for V.", "limits": "There is no silicon channel, gate metal or fixed charge, and the layer was put at the interface by hand. The potentials have no explicit long-range electrostatics. PET-MAD's energies favour large dipoles more than r²SCAN's do, so it probably exaggerates differences between layers. The slab's free faces can set its gap. The melt's height is fixed by an assumed volume for each oxide, which the added thickness mostly repeats.", "note": "This is one small glass. Its step scatters from glass to glass by 0.6 to 1.2 V, depending on the layer, so only the mean of many is a prediction. A state's shares are as the DFT code divides it among the atoms, and another division would give other shares.", "zero_of_the_shifts": "The blank only adds HfO₂ to HfO₂, which should shift nothing, yet its vacuum step lies 0.26 ± 0.05 V from that of the stack with no layer, for an unknown cause. So the zero of these shifts is unsure by about that much, and those from the blank were mostly more negative than the measured ones.", "threshold_shift_of_all_cells_V": {"mean": 0.004, "standard_error": 0.084, "cells": 123, "mean_from_the_stack_with_no_layer": 0.261}, "r2SCAN": {"vacuum_step_hafnia_less_silica_eV": -1.91, "slab_gap_eV": 2.069, "highest_filled_state_shares": {"O": 0.94, "Si": 0.03, "Hf": 0.0, "Be": 0.02, "V": 0.01}, "lowest_empty_state_shares": {"O": 0.27, "Si": 0.0, "Hf": 0.04, "Be": 0.0, "V": 0.69}, "threshold_shift_V": 0.321, "largest_force_left_eV_per_angstrom": 0.713, "dopants": {"Be": {"effective_coordination_number": 3.17, "oxygen_bond_angstrom": 1.582, "share_of_its_oxygens_on_Si": 0.08, "share_of_its_oxygens_on_Hf": 0.75}, "V": {"effective_coordination_number": 3.82, "oxygen_bond_angstrom": 1.709, "share_of_its_oxygens_on_Si": 0.12, "share_of_its_oxygens_on_Hf": 0.69}}, "Si_O_Si_bridges": 46, "oxygens_on_one_Si": 4, "O_O_bonds": 0}, "structure_from_the_learned_potentials": {"cell_angstrom": [10.5, 10.5, 29.0], "elements": "O Si O O Si O O O O O O O Si Si O O Si Si O O Si O O O O O O Si Si O Si Si O Si Si Si O Si O O O Si Si O O O O O Si Si O O Si Si O O O O O O Si O O O O Si O O O O Si O O O O Hf O O Hf O O O O O O O Hf O O O O O O Hf O O O O Hf O O O Hf Hf O O Hf Hf O O O O O O O O Hf O Hf O Hf Hf O Hf O Hf O Hf O Hf Hf O Hf O O Hf O Hf Hf O O Hf O Hf O O O Be O O O O Be O V O Be O O Be O V O O V V", "tags": "1110101000100111000001001001111110110001010111110001001000010100101100101222221122111122212121221122121111222111111212221222212121112121222112111111111111111111111111", "positions_angstrom": [[2.198, 5.405, 10.05], [0.543, 7.276, 13.424], [10.262, 1.654, 10.795], [10.174, 3.996, 5.316], [6.073, 1.944, 11.79], [6.128, 1.006, 5.794], [5.679, 1.769, 10.221], [4.032, 7.667, 8.418], [0.287, 7.834, 7.632], [8.171, 8.088, 7.982], [5.625, 0.526, 12.422], [9.475, 1.37, 5.708], [5.433, 10.312, 6.688], [3.077, 4.146, 9.561], [9.825, 8.536, 9.991], [8.703, 10.188, 11.671], [9.619, 8.668, 8.382], [2.504, 10.096, 6.95], [2.319, 4.42, 5.695], [2.261, 8.677, 6.148], [0.765, 8.012, 6.088], [6.76, 7.12, 9.944], [1.303, 0.606, 6.577], [10.314, 9.224, 5.477], [8.284, 7.528, 11.958], [5.412, 8.695, 6.371], [7.575, 3.194, 5.618], [2.447, 6.364, 11.318], [4.839, 9.626, 12.041], [4.524, 4.251, 10.288], [6.756, 7.167, 11.555], [8.73, 1.157, 11.004], [10.19, 4.105, 9.891], [4.936, 7.294, 7.113], [4.962, 4.732, 11.777], [0.629, 3.027, 10.638], [6.409, 2.52, 7.92], [6.594, 1.3, 8.982], [6.242, 6.45, 7.56], [2.079, 2.874, 9.88], [8.523, 5.543, 8.54], [9.325, 8.712, 11.541], [10.264, 0.127, 6.361], [8.084, 1.056, 9.515], [0.872, 3.527, 12.153], [7.311, 4.756, 15.363], [6.277, 5.669, 11.983], [5.817, 8.322, 12.159], [9.132, 2.937, 6.025], [0.816, 5.0, 5.948], [6.099, 10.469, 8.171], [2.622, 7.835, 10.627], [6.217, 2.586, 6.295], [9.75, 4.507, 8.414], [1.142, 6.316, 12.267], [9.269, 3.171, 7.629], [0.504, 5.069, 7.546], [4.152, 6.164, 6.237], [0.719, 6.55, 5.384], [4.386, 9.625, 10.445], [3.755, 4.588, 6.468], [3.697, 5.711, 12.197], [2.544, 9.824, 8.542], [3.454, 4.271, 8.031], [10.482, 8.583, 12.658], [7.463, 6.754, 8.553], [5.352, 3.271, 12.452], [7.709, 2.099, 11.869], [3.888, 0.28, 6.548], [4.923, 3.544, 5.969], [3.392, 8.747, 9.5], [9.679, 10.195, 7.824], [9.362, 0.602, 20.113], [2.866, 2.497, 21.664], [0.14, 2.489, 21.858], [4.27, 7.738, 22.154], [2.898, 0.74, 23.615], [8.15, 0.741, 23.615], [0.191, 8.129, 18.469], [4.049, 0.617, 20.032], [0.134, 5.985, 21.863], [8.144, 4.24, 23.629], [1.729, 7.501, 19.631], [9.465, 4.165, 20.038], [8.408, 4.502, 17.847], [9.598, 2.143, 18.077], [9.517, 4.236, 22.154], [2.894, 4.237, 23.624], [0.459, 0.734, 23.673], [1.151, 1.712, 19.582], [2.857, 5.983, 21.667], [5.388, 6.475, 15.003], [8.107, 5.983, 21.668], [8.417, 5.89, 19.456], [8.116, 2.499, 21.668], [0.14, 9.484, 21.855], [6.936, 0.765, 19.823], [4.28, 7.686, 19.984], [1.607, 2.488, 23.246], [8.146, 7.736, 23.619], [9.322, 7.784, 20.026], [5.705, 7.743, 23.684], [5.926, 8.063, 16.581], [0.05, 4.082, 18.141], [6.596, 2.272, 17.819], [1.802, 3.128, 17.491], [4.27, 4.24, 22.153], [6.858, 2.491, 23.251], [5.386, 9.488, 21.862], [5.486, 9.645, 15.648], [7.791, 7.368, 16.502], [1.59, 4.694, 19.509], [2.25, 5.603, 15.986], [4.159, 4.35, 20.035], [6.914, 7.264, 19.457], [0.455, 7.737, 23.679], [3.236, 2.503, 16.135], [5.71, 0.74, 23.676], [9.522, 7.734, 22.151], [5.703, 4.24, 23.682], [7.826, 9.38, 19.526], [4.276, 0.742, 22.15], [2.894, 7.736, 23.621], [6.854, 5.989, 23.254], [5.391, 2.492, 21.861], [7.769, 2.791, 19.25], [5.383, 5.991, 21.868], [3.071, 9.308, 19.479], [2.864, 9.487, 21.666], [5.343, 5.948, 19.474], [8.908, 5.804, 15.987], [6.802, 4.552, 19.796], [1.606, 9.484, 23.246], [10.034, 6.214, 18.054], [8.116, 9.487, 21.666], [2.789, 2.972, 19.415], [0.452, 4.235, 23.68], [9.527, 0.736, 22.148], [6.856, 9.488, 23.248], [3.871, 10.01, 17.76], [6.376, 9.401, 18.143], [1.602, 5.984, 23.25], [4.04, 2.271, 17.98], [5.45, 0.764, 18.453], [3.666, 9.538, 13.103], [2.067, 1.124, 13.106], [10.392, 4.4, 16.14], [1.264, 4.504, 15.538], [1.258, 9.909, 18.749], [1.012, 8.009, 16.663], [3.735, 7.892, 16.479], [4.645, 3.763, 15.525], [1.938, 6.052, 20.243], [1.916, 7.757, 14.221], [2.303, 7.283, 15.833], [1.896, 3.31, 14.798], [4.079, 9.997, 16.162], [3.287, 0.637, 15.376], [10.128, 1.814, 14.013], [3.027, 0.171, 13.828], [5.437, 5.839, 17.48], [5.703, 5.095, 15.83], [9.326, 9.668, 18.164], [10.028, 6.542, 14.453], [1.017, 2.376, 13.497], [10.446, 0.783, 18.851]]}, "structure_after_r2SCAN": {"cell_angstrom": [10.5, 10.5, 29.0], "elements": "O Si O O Si O O O O O O O Si Si O O Si Si O O Si O O O O O O Si Si O Si Si O Si Si Si O Si O O O Si Si O O O O O Si Si O O Si Si O O O O O O Si O O O O Si O O O O Si O O O O Hf O O Hf O O O O O O O Hf O O O O O O Hf O O O O Hf O O O Hf Hf O O Hf Hf O O O O O O O O Hf O Hf O Hf Hf O Hf O Hf O Hf O Hf Hf O Hf O O Hf O Hf Hf O O Hf O Hf O O O Be O O O O Be O V O Be O O Be O V O O V V", "tags": "1110101000100111000001001001111110110001010111110001001000010100101100101222221122111122212121221122121111222111111212221222212121112121222112111111111111111111111111", "positions_angstrom": [[2.228, 5.419, 10.075], [0.668, 7.409, 13.415], [10.282, 1.679, 10.831], [10.174, 3.996, 5.316], [6.119, 1.963, 11.782], [6.128, 1.006, 5.794], [5.693, 1.782, 10.227], [4.032, 7.667, 8.418], [0.287, 7.834, 7.632], [8.171, 8.088, 7.982], [5.732, 0.523, 12.402], [9.475, 1.37, 5.708], [5.433, 10.312, 6.688], [3.093, 4.153, 9.565], [9.828, 8.544, 9.99], [8.707, 10.216, 11.663], [9.619, 8.668, 8.382], [2.504, 10.096, 6.95], [2.319, 4.42, 5.695], [2.261, 8.677, 6.148], [0.765, 8.012, 6.088], [6.778, 7.118, 9.952], [1.303, 0.606, 6.577], [10.314, 9.224, 5.477], [8.3, 7.562, 11.976], [5.412, 8.695, 6.371], [7.575, 3.194, 5.618], [2.519, 6.392, 11.319], [4.89, 9.656, 12.004], [4.545, 4.257, 10.291], [6.784, 7.17, 11.559], [8.751, 1.182, 10.986], [10.214, 4.107, 9.901], [4.936, 7.294, 7.113], [5.007, 4.737, 11.77], [0.657, 3.047, 10.684], [6.409, 2.52, 7.92], [6.594, 1.3, 8.982], [6.242, 6.45, 7.56], [2.1, 2.886, 9.907], [8.523, 5.543, 8.54], [9.333, 8.74, 11.53], [10.264, 0.127, 6.361], [8.093, 1.072, 9.508], [0.961, 3.519, 12.205], [7.83, 4.837, 15.628], [6.327, 5.664, 11.988], [5.822, 8.32, 12.136], [9.132, 2.937, 6.025], [0.816, 5.0, 5.948], [6.099, 10.469, 8.171], [2.675, 7.862, 10.639], [6.217, 2.586, 6.295], [9.75, 4.507, 8.414], [1.26, 6.382, 12.324], [9.269, 3.171, 7.629], [0.504, 5.069, 7.546], [4.152, 6.164, 6.237], [0.719, 6.55, 5.384], [4.42, 9.654, 10.421], [3.755, 4.588, 6.468], [3.763, 5.734, 12.198], [2.544, 9.824, 8.542], [3.454, 4.271, 8.031], [10.523, 8.645, 12.613], [7.463, 6.754, 8.553], [5.375, 3.272, 12.458], [7.749, 2.145, 11.852], [3.888, 0.28, 6.548], [4.923, 3.544, 5.969], [3.415, 8.766, 9.489], [9.679, 10.195, 7.824], [10.086, 0.726, 20.197], [3.592, 2.523, 21.746], [0.866, 2.515, 21.941], [4.996, 7.764, 22.236], [3.624, 0.766, 23.697], [8.876, 0.767, 23.698], [0.899, 8.192, 18.564], [4.794, 0.624, 20.044], [0.86, 6.011, 21.945], [8.87, 4.266, 23.712], [2.414, 7.522, 19.74], [10.209, 4.215, 20.106], [9.148, 4.53, 17.891], [10.302, 2.202, 18.08], [10.243, 4.262, 22.237], [3.62, 4.263, 23.707], [1.186, 0.76, 23.756], [1.847, 1.86, 19.56], [3.584, 6.009, 21.749], [6.104, 6.707, 15.006], [8.834, 6.009, 21.751], [9.145, 5.902, 19.588], [8.843, 2.525, 21.751], [0.867, 9.51, 21.938], [7.681, 0.766, 19.659], [4.971, 7.701, 20.104], [2.334, 2.514, 23.329], [8.873, 7.762, 23.702], [10.055, 7.835, 20.13], [6.432, 7.769, 23.766], [6.578, 8.308, 16.577], [0.789, 4.162, 18.189], [7.21, 2.353, 17.794], [2.548, 3.305, 17.482], [4.996, 4.266, 22.236], [7.585, 2.517, 23.333], [6.113, 9.514, 21.945], [6.223, 10.294, 16.267], [8.398, 7.569, 16.544], [2.331, 4.749, 19.546], [3.038, 5.961, 15.681], [4.895, 4.368, 20.081], [7.644, 7.262, 19.681], [1.182, 7.763, 23.761], [3.841, 2.616, 16.09], [6.436, 0.766, 23.759], [10.248, 7.76, 22.234], [6.429, 4.266, 23.765], [8.5, 9.373, 19.621], [5.002, 0.768, 22.233], [3.621, 7.762, 23.704], [7.58, 6.015, 23.337], [6.117, 2.518, 21.944], [8.432, 2.811, 19.168], [6.11, 6.017, 21.95], [3.766, 9.34, 19.587], [3.591, 9.513, 21.748], [6.049, 6.031, 19.552], [9.463, 5.882, 16.181], [7.509, 4.596, 19.771], [2.333, 9.51, 23.329], [10.643, 6.35, 18.119], [8.843, 9.513, 21.749], [3.558, 2.985, 19.42], [1.179, 4.261, 23.763], [10.253, 0.762, 22.231], [7.583, 9.514, 23.331], [4.391, 9.815, 17.826], [6.951, 9.21, 18.373], [2.329, 6.01, 23.333], [4.647, 2.149, 17.911], [6.15, 0.682, 18.241], [3.761, 9.64, 13.107], [2.151, 1.181, 13.379], [11.206, 4.77, 16.227], [2.042, 4.773, 15.526], [1.907, 9.981, 18.969], [1.944, 8.146, 16.83], [4.436, 8.435, 15.753], [5.186, 4.014, 15.62], [2.666, 6.077, 20.323], [1.989, 8.032, 14.187], [2.935, 7.624, 15.568], [2.513, 3.516, 14.766], [4.575, 10.073, 16.219], [3.758, 0.702, 15.41], [10.506, 2.317, 14.538], [3.242, 0.255, 13.945], [6.003, 6.212, 17.534], [6.245, 5.342, 15.917], [9.998, 9.711, 18.26], [10.239, 6.677, 14.488], [1.321, 2.606, 13.688], [11.131, 0.853, 18.919]]}, "run_times": ["melt and quench of 2 cells with the learned potential PET-MAD, 64 runs (166 atoms): 1,975 to 5,824 s each on 4 vCPUs (AMD EPYC, Intel Xeon).", "r²SCAN relaxation, 127 runs (166 atoms): 112 to 1,187 s each on 16 vCPUs (AMD EPYC, Intel Xeon).", "HSE06 single point, 4 runs (166 atoms): 580 to 856 s each on 16 vCPUs (AMD EPYC, Intel Xeon)."]}